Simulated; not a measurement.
{"formula": "KTi8O16", "space_group": "P-1", "property": "plasma frequency and Fermi velocity", "method": {"name": "r²SCAN+U (U = 1.4 eV on Ti)", "program": "The DFT code and BoltzTraP2 26.3.1", "known_error": "In our tests on 28 metals, its plasma frequencies missed the measured ones by 13% in the median and were mostly too high, most of all in the magnets Fe and FeSn, at 1.7 and 2.6 times the measured."}, "notes": ["BoltzTraP2 interpolated the bands from 969 irreducible k-points. The sums over the Fermi surface are at 300 K, without spin–orbit coupling. The plasma frequency is Drude's, unscreened. All electrons are taken to have one mean free path λ, which isn't calculated. Correlations that make electrons heavier are left out.", "These figures depend on the U, and this method can leave a real Mott insulator metallic.", "These are the figures of the magnetic order that is given, and can change much with that order.", "The remaining notes are on the crystal's structure and ground state.", "r²SCAN+U can choose the wrong magnetic order, or give one to a crystal that really has none."], "caution": "Some of these results are doubtful; see the notes after them.", "values": {"plasma_frequency_eV": 0.22, "rms_fermi_velocity_1e5_m_per_s": 0.54, "resistivity_times_mean_free_path_1e-16_ohm_m2": 626, "lowest_plasma_frequency_eV": 0.13, "highest_plasma_frequency_eV": 0.26, "resistivity_times_mean_free_path_along_best_axis_1e-16_ohm_m2": 403, "resistivity_times_mean_free_path_along_worst_axis_1e-16_ohm_m2": null, "spin_polarisation_of_current_percent": 100}, "structure": {"cell": {"a": 5.946, "b": 7.326, "c": 7.378, "alpha": 87.83, "beta": 78.31, "gamma": 78.22}, "sites": [["K", "1a", 0, 0, 0], ["Ti", "2i", 0.0719, 0.1882, 0.5155], ["Ti", "2i", 0.1671, 0.5125, 0.8173], ["Ti", "2i", 0.3381, 0.4724, 0.1783], ["Ti", "2i", 0.425, 0.8185, 0.4748], ["O", "2i", 0.0254, 0.6266, 0.2942], ["O", "2i", 0.1462, 0.3601, 0.0475], ["O", "2i", 0.1686, 0.7068, 0.6242], ["O", "2i", 0.1704, 0.9491, 0.3634], ["O", "2i", 0.3263, 0.0523, 0.6347], ["O", "2i", 0.3324, 0.2948, 0.377], ["O", "2i", 0.3528, 0.6384, 0.9518], ["O", "2i", 0.4853, 0.3779, 0.7035]], "relaxed_in": "r²SCAN+U (U = 1.4 eV on Ti)", "starting_structure": "a guess, made by putting other elements into another crystal's structure, and relaxing or resizing it with learned potentials"}, "ground_state": {"method": "r²SCAN+U", "program": "dft", "energy_above_hull_meV_per_atom": 11, "magnetic_order": "ferromagnetic", "kind_of_order_is_decided_in_this_method": false}, "notes_on_the_results": {"notes": ["The plasma frequency is 0.26 eV at 16° from a, 0.24 at 17° from the normal to the ab plane and 0.13 at 6° from the normal to the ac plane, with a root mean square of 0.22.", "The resistivity times λ is 403 × 10⁻¹⁶ Ω m² at 5° from a, 580 at 8° from the normal to the ab plane and 1700 at 7° from the normal to the ac plane, with a harmonic mean of 626. A product of over 999 isn't given as a value, since it is only rough, and the k-mesh's noise can make it far too low.", "The mean plasma frequency is 0.22 eV for the majority spin and 0.00 eV for the minority spin, which add in squares. In these sums the two spins have 0.08 and 0.00 states per eV and atom. With one relaxation time, the current's spin polarisation is 100%, in favour of the majority spin.", "A plasma frequency under 0.2 eV may be mostly the k-mesh's noise.", "The remaining notes are on the crystal's structure and ground state.", "The magnetic order is undecided, since the lowest states are too close to rank with confidence.", "The ground state's Fermi level lies about 0.2 eV above a gap of about 2.9 eV, with 1 electron between them for every 25 atoms. A functional without exact exchange, or a high symmetry, can spread out a carrier that the real crystal traps.", "The crystal comes out as a metal with its U, which suits insulators: a U favours moments, and an order of charges or orbitals that would open a gap can be missed."]}, "run_times": {"this_property": ["r²SCAN+U single point with band energies, 5 runs (25 atoms, 324 k-points, spin-polarised): from 64 s (bands at 141 k-points) to 4.2 min (bands at 320 k-points) on 16 vCPUs, summing to 16 min.", "BoltzTraP2, band interpolation and Boltzmann transport, 3 runs (25 atoms, 12 bands): from 3 s (141 irreducible k-points) to 6 s (969 irreducible k-points) on 4 vCPUs (AMD EPYC), summing to 12 s.", "Together these used 4.2 vCPU-hours."]}}